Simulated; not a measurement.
{"formula": "Bi4As3S", "space_group": "Pm", "property": "surface energy and work function", "of": {"face": "(1 0 0)", "terminations": ["As, with S at 0.14 Å beneath it as cut", "2 Bi, with 2 As at 1.45 Å beneath it as cut"]}, "method": {"name": "r²SCAN+rVV10 on a slab", "program": "dft", "known_error": "In our r²SCAN tests, work functions were 0.2 eV too low on average and up to 0.7 (37 faces of 16 crystals), and five elements' mean surface energies within 21% of measurement; compounds' are untested."}, "notes": ["The surface stress is rough: in our test on one face of a metal, it went from 0.8 to 1.9 N/m with the mesh and the thickness.", "The cut breaks 9.6 Bi–As (3.18 to 3.19 Å) and 9.6 Bi–S (3.23 Å) bonds per nm², for the two new faces together.", "The slab's two sides differ, so its energy and stress are their means, and any pair of numbers is in the order of the terminations.", "The slab is bare and stoichiometric. A learned potential (PET-OMat) chose its cut and starting positions, from which r²SCAN+rVV10 relaxed it, with its middle held. A reconstruction may have been missed, and no other thickness was tried.", "The values leave out spin–orbit coupling."], "structure": {"cell": {"a": 7.36, "b": 4.334, "c": 7.211, "beta": 110.33}, "sites": [["Bi", "1a", 0, 0, 0], ["Bi", "1a", 0.4951, 0, 0.4957], ["Bi", "1b", 0.0046, 0.5, 0.5115], ["Bi", "1b", 0.5029, 0.5, 0.012], ["As", "1a", 0.214, 0, 0.7456], ["As", "1a", 0.7135, 0, 0.2454], ["As", "1b", 0.2118, 0.5, 0.2425], ["S", "1b", 0.6937, 0.5, 0.736]], "relaxed_in": "r²SCAN+rVV10", "starting_structure": "a calculated one from the Alexandria database", "slab": {"atoms": 16, "thickness_A": 13.8, "surface_cell": {"a": 4.33, "b": 7.21, "gamma": 90.0}}}, "values": {"mean_surface_energy_J_per_m2": 0.41, "work_function_eV": [5.14, 3.79], "mean_tensile_surface_stress_averaged_over_directions_N_per_m": 1.6, "outer_atoms_move_out_from_slab_middle_A": [{"As": 0.21}, {"Bi": 0.03}]}, "ground_state": {"method": "r²SCAN+rVV10", "program": "dft", "energy_above_hull_meV_per_atom": 73, "magnetic_order": "none"}, "notes_on_the_results": {"notes": ["Another cut of this face gives 0.44 J/m², as the mean of its two sides."]}, "run_times": {"this_property": ["The learned potential PET-OMat, first guess at the structure, which DFT may not use (8 atoms): 7 s on 4 vCPUs (AMD EPYC).", "The learned potential PET-OMat, screening and relaxations of candidate slabs, 3 runs (at most 112 atoms): from 51 s (1 face) to 2.4 min (13 faces) on 16 vCPUs (Intel Xeon), summing to 4.2 min.", "r²SCAN+rVV10 relaxation in a fixed cell, 5 runs (cell with vacuum): from 15 s (16 atoms, 45 k-points, 6 steps) to 74 s (24 atoms, 45 k-points, 12 steps) on 16 vCPUs, summing to 3.2 min.", "r²SCAN+rVV10 single point, 8 runs: from 30 s (24 atoms, 91 k-points, cell with vacuum) to 2.0 min (16 atoms, 490 k-points) on 16 vCPUs, summing to 10 min.", "Together these used 4.7 vCPU-hours.", "These runs were for 5 cuts of its faces together."]}}